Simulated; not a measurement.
{"formula": "SrGa2B2O7", "space_group": "Cmcm", "property": "surface energy and band edges", "of": {"face": "(1 1 1)", "termination": "half a plane of O, with GaB at 0.83 Å, O at 1.02 Å, half a plane of O at 1.21 Å and O at 1.45 Å beneath it as cut"}, "method": {"name": "r²SCAN on a slab, with HSE06 for the band edges that are marked so", "program": "dft", "known_error": "In our tests on ten faces, ionisation energies were on average 0.4 eV off in HSE06 and 0.8 in r²SCAN, and up to 1.1 and 1.7 too low (MgO), and seven faces' affinities 0.3 and 0.4 eV off on average, and up to 0.9 and 1.2; the surface energy is untested."}, "notes": ["The band edges are the crystal's own, and leave out the face's states in the gap.", "The cut isn't flat, but goes round some atoms.", "The slab is bare and stoichiometric. A learned potential (PET-OMat) chose its cut and starting positions, from which r²SCAN relaxed it, with its middle held. A reconstruction may have been missed.", "The remaining notes are on the crystal's structure and ground state.", "The gap in r²SCAN is typically 20 to 30% too narrow, by our tests."], "caution": "Some of these results are doubtful; see the notes after them.", "values": {"surface_energy_J_per_m2": 1.09, "ionisation_energy_eV": 8.12, "electron_affinity_eV": 3.27, "ionisation_energy_hse06_eV": 8.96, "electron_affinity_hse06_eV": 2.94, "gap_at_face_eV": 3.62, "filled_surface_states_above_valence_top_eV": 1.09, "empty_surface_states_below_conduction_bottom_eV": 0.14, "tensile_surface_stress_averaged_over_directions_N_per_m": -0.3, "outer_atoms_move_out_from_slab_middle_A": {"O": 0.31}}, "structure": {"cell": {"a": 11.71, "b": 8.372, "c": 5.702}, "sites": [["Sr", "4c", 0, 0.1835, 0.25], ["Ga", "8g", 0.2091, 0.9157, 0.25], ["B", "8g", 0.1093, 0.5961, 0.25], ["O", "4c", 0, 0.6624, 0.25], ["O", "8e", 0.1298, 0, 0], ["O", "8g", 0.1303, 0.4353, 0.25], ["O", "8g", 0.1996, 0.6965, 0.25]], "relaxed_in": "r²SCAN", "starting_structure": "a measured one from the Crystallography Open Database", "slab": {"atoms": 120, "thickness_A": 21.9, "surface_cell": {"a": 7.2, "b": 9.18, "gamma": 75.3}}}, "ground_state": {"method": "r²SCAN", "program": "dft", "energy_above_hull_meV_per_atom": 5, "magnetic_order": "none"}, "notes_on_the_results": {"notes": ["Relaxing moves O atoms by up to 1.4 Å, so the values are of a face that has rearranged, and may no longer end as it was cut.", "The cut breaks 6.3 Ga–O (1.84 Å) and 6.3 Sr–O (2.59 to 3.13 Å) bonds per nm², for the two new faces together."]}, "run_times": {"this_property": ["The learned potential PET-OMat, first guess at the structure, which DFT may not use (24 atoms): 8 s on 4 vCPUs (Intel Xeon).", "The learned potential PET-OMat, screening and relaxations of candidate slabs, 3 runs (at most 128 atoms): from 2.8 min (1 face) to 13 min (13 faces) on 16 vCPUs, summing to 20 min.", "r²SCAN relaxation in a fixed cell, 5 runs (6 k-points, cell with vacuum): from 52 s (96 atoms, 6 steps) to 2.7 min (144 atoms, 12 steps) on 16 vCPUs (AMD EPYC), summing to 8.7 min.", "r²SCAN relaxation in a fixed cell (72 atoms, 6 k-points, cell with vacuum, 7 steps): 4 s on one H100 GPU.", "r²SCAN single point, 8 runs (cell with vacuum): from 17 s (72 atoms, 9 k-points) to 94 s (144 atoms, 8 k-points) on 16 vCPUs (AMD EPYC), summing to 6.1 min.", "r²SCAN single point, 3 runs: from 24 s (48 atoms, 30 k-points) to 42 s (48 atoms, 32 k-points) on 4 vCPUs (Intel Xeon), summing to 91 s.", "r²SCAN single point with band energies, 3 runs (cell with vacuum): from 2.4 min (120 atoms, 9 k-points, bands at 17 k-points) to 3.5 min (144 atoms, 8 k-points, bands at 18 k-points) on 16 vCPUs (AMD EPYC), summing to 8.4 min.", "r²SCAN single point with band energies (24 atoms, 36 k-points, bands at 1 k-point): 11 s on 4 vCPUs (AMD EPYC).", "HSE06 single point (24 atoms, 36 k-points): 29 s on 16 vCPUs (AMD EPYC).", "HSE06 single point (96 atoms, 3 k-points, cell with vacuum): 24 min on 32 vCPUs (AMD EPYC).", "HSE06 single point (72 atoms, 4 k-points, cell with vacuum): 99 min on 16 vCPUs (AMD EPYC).", "Together these used 51 vCPU-hours and 4 s of an H100.", "These runs were for 3 cuts of its faces together."]}}